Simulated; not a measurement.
{"material": "amorphous SiO₂/largely crystalline HfO₂ with an oxide layer of 50% Ac and 50% Zr", "family": "dipole layers between amorphous silica and largely crystalline hafnia", "design": {"dopant": "Zr", "codopant": "Ac", "share": 50}, "added_cations_1e14_per_cm2": {"Ac": 3.63, "Zr": 3.63}, "method": "Learned potentials made this structure. NEP89 quenched the two films, and PET-MAD relaxed them, and then, with every mass set to 25 u, melted the middle of the stack at 5000 K, held it at 3200 K for 4.5 ps, cooled it to 1400 K in 9 ps and then to 100 K, and relaxed it. r²SCAN at 500 eV (PAW, Γ point, dipole correction) then relaxed it for up to 12 steps, towards 0.12 eV/Å. Atoms tagged 0 stayed where the potentials put them, and those tagged 2 moved as one body. The undoped stacks' and crystalline oxides' values were calculated beforehand in the DFT code, with the same PAW files. A threshold shift is the vacuum step of a blank, which is the same stack with a layer of HfO₂, less this stack's.", "check_against_measurements": "This method missed its check: for six elements, differences between mean shifts were 0.32 V off, where 0.25 was allowed and predicting no change gives 0.44. That supports a large change's direction, and not its size. The other quantities are unchecked. No measured shift was compared for Ac. No measured shift was compared for Zr.", "limits": "There is no silicon channel, gate metal or fixed charge, and the layer was put at the interface by hand. The potentials have no explicit long-range electrostatics. PET-MAD's energies favour large dipoles more than r²SCAN's do, so it probably exaggerates differences between layers. The slab's free faces can set its gap. The melt's height is fixed by an assumed volume for each oxide, which the added thickness mostly repeats.", "note": "This is one small glass. Its step scatters from glass to glass by 0.6 to 1.2 V, depending on the layer, so only the mean of many is a prediction. A state's shares are as the DFT code divides it among the atoms, and another division would give other shares.", "zero_of_the_shifts": "The blank only adds HfO₂ to HfO₂, which should shift nothing, yet its vacuum step lies 0.26 ± 0.05 V from that of the stack with no layer, for an unknown cause. So the zero of these shifts is unsure by about that much, and those from the blank were mostly more negative than the measured ones.", "threshold_shift_of_all_cells_V": {"mean": -0.488, "standard_error": 0.071, "cells": 126, "mean_from_the_stack_with_no_layer": -0.225}, "r2SCAN": {"vacuum_step_hafnia_less_silica_eV": -0.904, "slab_gap_eV": 4.388, "highest_filled_state_shares": {"O": 0.94, "Si": 0.0, "Hf": 0.03, "Ac": 0.02, "Zr": 0.01}, "lowest_empty_state_shares": {"O": 0.38, "Si": 0.01, "Hf": 0.29, "Ac": 0.01, "Zr": 0.31}, "threshold_shift_V": -0.061, "largest_force_left_eV_per_angstrom": 0.102, "dopants": {"Ac": {"effective_coordination_number": 5.94, "oxygen_bond_angstrom": 2.528, "share_of_its_oxygens_on_Si": 0.6, "share_of_its_oxygens_on_Hf": 0.52}, "Zr": {"effective_coordination_number": 5.48, "oxygen_bond_angstrom": 2.08, "share_of_its_oxygens_on_Si": 0.25, "share_of_its_oxygens_on_Hf": 0.8}}, "Si_O_Si_bridges": 41, "oxygens_on_one_Si": 14, "O_O_bonds": 0}, "HSE06_on_that_structure": {"vacuum_step_hafnia_less_silica_eV": -0.995, "slab_gap_eV": 5.472}, "structure_from_the_learned_potentials": {"cell_angstrom": [10.5, 10.5, 29.0], "elements": "O Si Si Si O O O Si O O O O O O O Si O O Si Si O O Si O O Si O O Si O Si O Si O Si O O O Si O O O O O Si Si O O O Si O O O O Si O O Si O O O O O Si O Si O Si Si Si O O O O Hf O O O Hf Hf O Hf O Hf Hf O O Hf O O O O Hf O O O O Hf Hf O O O Hf O O Hf O O O O Hf O Hf Hf O O Hf Hf Hf O O O O O O O O O Hf O O Hf Hf Hf Hf O O O O Hf O O O O O O O O O Ac O O Zr O Zr O Zr O Ac O Ac Ac Zr O O O", "tags": "0001010110010101001110110111000101111000000100001001010101111010110001011212121111122222121211121222222211212221121212112122121111212212112221111111111111111111111111", "positions_angstrom": [[7.743, 0.365, 5.337], [9.655, 6.299, 7.956], [7.18, 1.645, 6.212], [8.969, 6.351, 10.984], [1.966, 5.513, 5.539], [2.74, 3.952, 9.471], [10.245, 7.582, 7.171], [2.583, 9.741, 10.032], [1.329, 0.825, 13.389], [6.762, 8.245, 5.143], [7.498, 1.3, 7.79], [0.537, 8.85, 13.162], [8.402, 5.485, 7.305], [8.601, 9.957, 13.322], [0.429, 5.288, 7.878], [1.635, 9.793, 13.887], [3.124, 0.401, 6.564], [3.268, 7.054, 7.302], [1.014, 3.248, 16.306], [6.196, 4.947, 10.4], [6.76, 10.248, 9.982], [9.973, 4.476, 5.586], [5.373, 10.357, 10.961], [5.218, 8.999, 11.832], [5.882, 6.712, 7.13], [10.403, 3.686, 11.851], [9.092, 7.575, 12.03], [5.71, 1.158, 11.854], [1.796, 0.036, 7.434], [5.55, 1.588, 6.013], [4.544, 6.226, 7.888], [2.788, 8.38, 10.899], [3.195, 3.532, 7.98], [9.31, 6.773, 9.46], [1.947, 2.29, 13.618], [1.182, 3.591, 12.872], [9.132, 3.272, 12.693], [1.057, 1.199, 8.328], [6.973, 10.341, 8.339], [4.412, 6.795, 5.003], [4.245, 4.676, 7.506], [9.366, 8.758, 5.152], [4.045, 2.17, 8.089], [5.048, 5.953, 9.558], [7.913, 9.271, 5.732], [8.308, 4.665, 5.908], [7.144, 5.593, 5.104], [2.264, 9.379, 8.479], [6.835, 3.714, 9.637], [2.872, 6.86, 5.724], [5.365, 10.351, 7.981], [3.979, 0.062, 10.184], [7.734, 9.245, 7.381], [1.42, 0.194, 10.647], [6.051, 6.814, 5.518], [9.39, 0.619, 9.829], [7.751, 3.126, 5.882], [9.439, 8.56, 13.297], [3.145, 9.336, 13.365], [10.05, 3.388, 15.673], [0.194, 2.654, 10.605], [1.903, 3.441, 6.968], [7.426, 5.849, 11.008], [0.908, 4.65, 6.445], [5.378, 4.255, 11.73], [3.773, 8.312, 12.234], [0.64, 10.018, 6.462], [0.274, 8.526, 5.971], [4.538, 0.976, 7.131], [0.379, 1.151, 9.819], [1.712, 7.989, 5.334], [3.348, 2.488, 12.85], [3.57, 0.783, 16.941], [2.18, 5.842, 22.175], [10.11, 2.21, 19.766], [10.153, 2.346, 21.969], [6.15, 0.661, 20.328], [2.181, 9.342, 22.178], [4.766, 2.456, 19.939], [4.874, 5.694, 19.828], [3.346, 6.014, 18.486], [9.869, 6.157, 19.892], [1.006, 2.542, 17.87], [3.646, 9.341, 23.576], [6.311, 0.598, 22.474], [7.426, 2.349, 22.176], [4.898, 5.847, 21.992], [6.311, 7.596, 22.474], [3.698, 3.466, 17.643], [4.941, 0.595, 23.948], [8.388, 5.011, 19.47], [7.757, 4.098, 23.992], [10.213, 9.257, 19.813], [7.855, 0.496, 16.455], [0.637, 3.966, 20.251], [7.423, 9.347, 22.179], [0.721, 9.458, 18.085], [3.646, 2.34, 23.576], [8.903, 2.346, 23.556], [10.195, 7.596, 23.923], [7.755, 0.599, 23.991], [10.152, 5.845, 21.969], [3.645, 5.841, 23.574], [4.898, 9.346, 21.992], [0.832, 7.654, 20.431], [2.31, 0.225, 18.388], [2.498, 7.59, 23.992], [8.589, 2.54, 18.518], [2.498, 4.091, 23.992], [4.942, 7.592, 23.949], [1.066, 0.591, 22.457], [5.612, 7.567, 20.234], [7.232, 0.197, 14.656], [1.066, 4.091, 22.454], [3.615, 0.786, 19.814], [2.498, 0.591, 23.997], [7.427, 4.228, 17.964], [8.903, 5.845, 23.556], [5.276, 2.699, 13.371], [5.682, 5.218, 18.011], [10.197, 4.093, 23.924], [3.854, 6.812, 12.684], [10.194, 0.596, 23.924], [4.942, 4.095, 23.95], [5.973, 2.233, 18.26], [4.899, 2.348, 21.993], [8.921, 0.365, 19.705], [0.556, 5.821, 18.38], [4.949, 9.462, 19.766], [5.251, 1.075, 14.77], [2.181, 2.34, 22.178], [4.015, 5.432, 16.532], [1.066, 7.592, 22.454], [8.902, 9.345, 23.556], [7.394, 0.711, 18.428], [7.425, 5.846, 22.177], [1.691, 9.54, 15.46], [8.219, 5.512, 16.533], [7.756, 7.596, 23.991], [6.311, 4.097, 22.475], [10.151, 9.346, 21.969], [1.791, 4.667, 16.513], [9.025, 7.834, 19.19], [2.89, 7.006, 16.007], [4.594, 3.811, 15.0], [5.451, 6.66, 15.863], [1.962, 2.465, 15.223], [6.068, 9.689, 18.139], [9.227, 7.757, 14.72], [0.673, 7.456, 16.568], [3.47, 4.043, 20.184], [6.554, 8.855, 14.917], [8.279, 3.74, 14.756], [7.244, 2.205, 13.71], [7.338, 6.82, 15.241], [10.171, 5.215, 11.326], [2.043, 4.423, 18.732], [6.94, 3.207, 16.144], [3.045, 4.953, 11.447], [7.497, 5.377, 13.943], [4.308, 8.974, 15.994], [7.866, 2.019, 10.91], [4.852, 2.306, 16.482], [3.403, 9.065, 18.519], [0.944, 0.689, 20.131], [6.056, 4.06, 20.358]]}, "structure_after_r2SCAN": {"cell_angstrom": [10.5, 10.5, 29.0], "elements": "O Si Si Si O O O Si O O O O O O O Si O O Si Si O O Si O O Si O O Si O Si O Si O Si O O O Si O O O O O Si Si O O O Si O O O O Si O O Si O O O O O Si O Si O Si Si Si O O O O Hf O O O Hf Hf O Hf O Hf Hf O O Hf O O O O Hf O O O O Hf Hf O O O Hf O O Hf O O O O Hf O Hf Hf O O Hf Hf Hf O O O O O O O O O Hf O O Hf Hf Hf Hf O O O O Hf O O O O O O O O O Ac O O Zr O Zr O Zr O Ac O Ac Ac Zr O O O", "tags": "0001010110010101001110110111000101111000000100001001010101111010110001011212121111122222121211121222222211212221121212112122121111212212112221111111111111111111111111", "positions_angstrom": [[7.743, 0.365, 5.337], [9.655, 6.299, 7.956], [7.18, 1.645, 6.212], [8.919, 6.445, 10.906], [1.966, 5.513, 5.539], [2.712, 3.959, 9.449], [10.245, 7.582, 7.171], [2.544, 9.741, 10.028], [1.22, 0.964, 13.174], [6.762, 8.245, 5.143], [7.498, 1.3, 7.79], [0.487, 8.945, 13.072], [8.402, 5.485, 7.305], [8.567, 10.137, 13.102], [0.429, 5.288, 7.878], [1.569, 9.962, 13.718], [3.124, 0.401, 6.564], [3.268, 7.054, 7.302], [0.893, 3.383, 16.018], [6.163, 5.021, 10.318], [6.746, 10.23, 9.963], [9.973, 4.476, 5.586], [5.346, 10.375, 10.905], [5.201, 9.018, 11.772], [5.882, 6.712, 7.13], [10.35, 3.785, 11.702], [9.041, 7.705, 11.896], [5.659, 1.203, 11.752], [1.796, 0.036, 7.434], [5.55, 1.588, 6.013], [4.544, 6.226, 7.888], [2.759, 8.352, 10.856], [3.195, 3.532, 7.98], [9.286, 6.872, 9.397], [1.891, 2.405, 13.401], [1.138, 3.726, 12.704], [9.059, 3.428, 12.524], [1.057, 1.199, 8.328], [6.973, 10.341, 8.339], [4.412, 6.795, 5.003], [4.245, 4.676, 7.506], [9.366, 8.758, 5.152], [4.045, 2.17, 8.089], [4.991, 6.041, 9.529], [7.913, 9.271, 5.732], [8.308, 4.665, 5.908], [7.144, 5.593, 5.104], [2.264, 9.379, 8.479], [6.794, 3.818, 9.512], [2.872, 6.86, 5.724], [5.365, 10.351, 7.981], [3.933, 0.067, 10.156], [7.734, 9.245, 7.381], [1.357, 0.17, 10.62], [6.051, 6.814, 5.518], [9.35, 0.59, 9.744], [7.751, 3.126, 5.882], [9.368, 8.726, 13.128], [3.078, 9.499, 13.197], [9.945, 3.476, 15.36], [0.114, 2.672, 10.517], [1.903, 3.441, 6.968], [7.383, 5.95, 10.894], [0.908, 4.65, 6.445], [5.338, 4.336, 11.62], [3.748, 8.375, 12.193], [0.64, 10.018, 6.462], [0.274, 8.526, 5.971], [4.538, 0.976, 7.131], [0.327, 1.141, 9.788], [1.712, 7.989, 5.334], [3.289, 2.564, 12.636], [3.424, 0.977, 16.68], [1.926, 6.092, 21.822], [9.908, 2.441, 19.43], [9.899, 2.596, 21.616], [5.902, 0.904, 19.997], [1.926, 9.592, 21.825], [4.505, 2.724, 19.569], [4.657, 5.947, 19.474], [3.145, 6.242, 18.138], [9.652, 6.378, 19.533], [0.854, 2.697, 17.579], [3.392, 9.591, 23.223], [6.056, 0.848, 22.121], [7.172, 2.599, 21.823], [4.644, 6.097, 21.639], [6.056, 7.846, 22.121], [3.543, 3.626, 17.456], [4.687, 0.845, 23.595], [8.228, 5.148, 19.155], [7.502, 4.348, 23.64], [9.954, 9.484, 19.468], [7.77, 0.616, 16.224], [0.43, 4.198, 19.92], [7.169, 9.597, 21.826], [0.44, 9.738, 17.758], [3.392, 2.59, 23.223], [8.649, 2.596, 23.204], [9.941, 7.846, 23.57], [7.501, 0.849, 23.638], [9.897, 6.095, 21.616], [3.391, 6.091, 23.221], [4.644, 9.596, 21.64], [0.597, 7.902, 20.08], [2.066, 0.458, 18.043], [2.244, 7.84, 23.639], [8.412, 2.716, 18.158], [2.244, 4.341, 23.639], [4.687, 7.842, 23.596], [0.812, 0.841, 22.104], [5.377, 7.823, 19.896], [7.152, 0.358, 14.426], [0.812, 4.341, 22.101], [3.369, 1.048, 19.473], [2.244, 0.841, 23.644], [7.215, 4.392, 17.669], [8.649, 6.095, 23.203], [5.2, 2.823, 13.161], [5.499, 5.437, 17.694], [9.942, 4.343, 23.572], [3.842, 6.912, 12.742], [9.94, 0.846, 23.571], [4.687, 4.345, 23.597], [5.815, 2.458, 17.964], [4.645, 2.598, 21.64], [8.683, 0.601, 19.45], [0.366, 6.042, 18.049], [4.689, 9.72, 19.438], [5.174, 1.208, 14.588], [1.927, 2.59, 21.825], [3.859, 5.623, 16.193], [0.811, 7.842, 22.101], [8.648, 9.595, 23.203], [7.2, 0.923, 18.145], [7.171, 6.096, 21.824], [1.645, 9.805, 15.3], [8.063, 5.607, 16.213], [7.502, 7.846, 23.638], [6.056, 4.347, 22.122], [9.897, 9.596, 21.616], [1.645, 4.81, 16.222], [8.785, 8.042, 18.845], [2.764, 7.171, 15.636], [4.416, 3.978, 14.755], [5.334, 6.833, 15.594], [1.903, 2.582, 15.006], [5.829, 9.927, 17.828], [9.096, 7.922, 14.533], [0.553, 7.698, 16.269], [3.244, 4.333, 19.908], [6.468, 9.025, 14.63], [8.154, 3.917, 14.523], [7.169, 2.334, 13.463], [7.189, 6.976, 14.945], [10.156, 5.333, 11.207], [1.851, 4.659, 18.419], [6.756, 3.355, 15.842], [2.967, 5.173, 11.345], [7.374, 5.528, 13.655], [4.226, 9.179, 15.769], [7.828, 2.068, 10.804], [4.669, 2.481, 16.218], [3.137, 9.283, 18.229], [0.712, 0.908, 19.82], [5.834, 4.295, 20.005]]}, "run_times": ["melt and quench of 2 cells with the learned potential PET-MAD, 64 runs (166 atoms): 3,029 to 5,940 s each on 4 vCPUs (AMD EPYC, Intel Xeon).", "r²SCAN relaxation, 128 runs (166 atoms): 300 to 3,095 s each on 16 vCPUs (AMD EPYC, Intel Xeon).", "HSE06 single point, 4 runs (166 atoms): 790 to 1,558 s each on 16 vCPUs (AMD EPYC, Intel Xeon)."]}